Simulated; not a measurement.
{"formula": "TbOCl", "space_group": "P4/nmm", "property": "Seebeck coefficient against doping and temperature", "of": {"carriers": "electrons"}, "method": {"name": "Boltzmann equation at a constant relaxation time, on r²SCAN's bands with spin–orbit coupling", "program": "VASP 6.6.1 and BoltzTraP2 26.3.1", "known_error": "In our only tests with gaps over 1 eV in r²SCAN, on three oxides and TiCoSb, whose gaps reach 2.2 eV, it fell short of all 14 measured coefficients, typically by a third."}, "notes": ["The bands are VASP's, with its own PAW files, since our DFT code can't give spin–orbit coupling with the PAW files that we made to hold 4f in the core. So their gap without the coupling can differ from the ground state's.", "BoltzTraP2 interpolated the bands from 177 k-points that symmetry leaves distinct, and misses further points near the edges by about 2 meV.", "Each mass is that of one parabolic band with as many electrons and the same conductivity or Seebeck coefficient.", "The values without an axis are for grains of all orientations side by side.", "While one sign of carrier conducts, the coefficient depends on how the relaxation time changes with energy, and not on its length. The second set of values has scattering in proportion to the density of states, which in doped crystals missed measurements by more, nearly always falling short, and sometimes had the wrong sign.", "Doping only moves the Fermi level in the static crystal's bands, which is crude at 10²¹ per cm³. Phonon drag and polarons are left out, and whether the crystal can be so doped or so heated isn't calculated.", "The remaining notes are on the crystal's structure and ground state.", "Tb is calculated as trivalent, with its 4f electrons held in the core, so their moment and levels are left out. Its PAW file is pslibrary's, regenerated with an added f projector that was set by agreement with VASP.", "Tb's filled 4f level can really lie above the anions' bands, and narrow the gap greatly.", "The gap in r²SCAN is usually too narrow, unless a real 4f level lies inside it."], "structure": {"origin_choice": 2, "cell": {"a": 3.903, "c": 6.687}, "sites": [["Tb", "2c", 0.25, 0.25, 0.1687], ["O", "2a", 0.75, 0.25, 0], ["Cl", "2c", 0.25, 0.25, 0.6293]], "relaxed_in": "r²SCAN", "starting_structure": "a calculated one from the Open Quantum Materials Database"}, "values": {"net_doping_per_cm3": [1e+18, 1e+19, 1e+20, 1e+21], "seebeck_coefficient_microvolt_per_K": {"300 K": [-410, -218, -73, -81], "600 K": [-512, -318, -156, -132], "900 K": [-627, -431, -261, -178]}, "seebeck_coefficient_with_scattering_by_density_of_states_microvolt_per_K": {"300 K": [-362, -176, -47, 71], "600 K": [-451, -256, -84, 52], "900 K": [-517, -321, -137, 10]}, "seebeck_coefficient_by_axis_microvolt_per_K": {"a": {"300 K": [-410, -218, -73, -81], "600 K": [-511, -316, -153, -129], "900 K": [-621, -426, -255, -171]}, "c": {"300 K": [-410, -218, -74, -80], "600 K": [-516, -322, -164, -141], "900 K": [-642, -447, -278, -194]}}, "conductivity_over_relaxation_time_1e18_per_ohm_m_s": {"300 K": [0.054, 0.54, 5.3, 33], "600 K": [0.052, 0.52, 4.9, 29], "900 K": [0.041, 0.41, 3.8, 25]}, "conductivity_over_relaxation_time_by_axis_1e18_per_ohm_m_s": {"a": {"300 K": [0.061, 0.61, 6.0, 35], "600 K": [0.059, 0.58, 5.5, 32], "900 K": [0.046, 0.45, 4.1, 27]}, "c": {"300 K": [0.04, 0.4, 3.9, 29], "600 K": [0.039, 0.39, 3.7, 25], "900 K": [0.032, 0.32, 3.0, 22]}}, "fermi_level_above_the_conduction_band_bottom_eV": {"300 K": [-0.06, 0.01, 0.14, 0.38], "600 K": [-0.17, -0.05, 0.12, 0.34], "900 K": [-0.33, -0.15, 0.04, 0.27]}, "conductivity_mass_in_electron_masses": {"300 K": [0.52, 0.52, 0.53, 0.85], "600 K": [0.54, 0.54, 0.58, 0.96], "900 K": [0.68, 0.69, 0.75, 1.1]}, "seebeck_mass_in_electron_masses": {"300 K": [0.52, 0.52, 0.54, 2.8], "600 K": [0.58, 0.59, 0.69, 2.6], "900 K": [0.94, 0.95, 1.1, 2.6]}, "highest_power_factor_over_relaxation_time_1e10_W_per_m_K2_s": {"300 K": 22, "600 K": 52, "900 K": 80}, "doping_at_that_power_factor_per_cm3": {"300 K": 1e+21, "600 K": 1e+21, "900 K": 1e+21}, "seebeck_coefficient_at_that_power_factor_microvolt_per_K": {"300 K": -81, "600 K": -132, "900 K": -178}, "with_a_coefficient_of_at_least_100_microvolt_per_K": {"highest_power_factor_over_relaxation_time_1e10_W_per_m_K2_s": {"300 K": 3.1}, "doping_at_that_power_factor_per_cm3": {"300 K": 3e+19}, "seebeck_coefficient_at_that_power_factor_microvolt_per_K": {"300 K": -129}}, "gap_of_these_bands_eV": 5.51}, "ground_state": {"method": "r²SCAN", "program": "our DFT code", "energy_above_hull_meV_per_atom": 0, "magnetic_order_without_4f_moments": "none"}, "notes_on_the_results": {"notes": ["The bands have a gap of 5.51 eV, against a gap of 5.58 eV without spin–orbit coupling. The 4f electrons of Tb are held in the core. That leaves out their moments, which would scatter the carriers, and their levels, which may lie in the gap and trap them.", "Within 0.3 eV of their bottom, the conduction bands have minima at Γ (one valley) and at Γ (one valley, 0.27 eV higher).", "The highest power factor is sought among the dopings of 10¹⁷ to 10²¹ per cm³ that give the coefficient the carriers' own sign, and leave the Fermi level within 0.5 eV of the gap. At 300, 600 and 900 K it is still rising at one of those limits. At 300 K its coefficient is under 100 μV/K in size, so the carriers' own conduction of heat would leave a poor thermoelectric."]}, "run_times": {"this_property": ["VASP, r²SCAN single point, 2 runs (6 atoms): 18 s (75 k-points, light settings) and 34 s (192 k-points) on 4 vCPUs (Intel Xeon).", "VASP, r²SCAN single point with band energies (6 atoms, 96 k-points, bands at 81 k-points): 99 s on 4 vCPUs (Intel Xeon).", "VASP, r²SCAN+SOC single point with band energies, 3 runs (6 atoms, 96 k-points): from 5.7 min (bands at 37 k-points) to 12 min (bands at 122 k-points) on 4 vCPUs (Intel Xeon), summing to 25 min.", "BoltzTraP2, band interpolation and Boltzmann transport (6 atoms, 9 bands, 177 irreducible k-points): 5 s on 4 vCPUs (AMD EPYC).", "BoltzTraP2, band interpolation and search for valleys (6 atoms, 9 bands, 177 irreducible k-points): 2 s on 4 vCPUs (AMD EPYC).", "Together these used 1.8 vCPU-hours."]}}